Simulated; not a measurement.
{"formula": "ThAl", "space_group": "Cmcm", "property": "a calculation that gave no result", "of": {"calculation": "the spins' linear response", "settings": {"transition": "Néel", "functional": "r2SCAN"}}, "method": {"name": "the spins' linear response, for the crystal as relaxed in r²SCAN", "program": "dft"}, "caution": "The crystal's structure or ground state is in some doubt; see the notes after the results.", "structure": {"cell": {"a": 4.455, "b": 11.514, "c": 4.213}, "sites": [["Th", "4c", 0, 0.144, 0.25], ["Al", "4c", 0, 0.4306, 0.25]], "relaxed_in": "r²SCAN", "starting_structure": "a calculated one from the Materials Project"}, "ground_state": {"method": "r²SCAN", "program": "dft", "energy_above_hull_meV_per_atom": 14, "magnetic_order": "antiferromagnetic"}, "notes_on_the_results": {"notes": ["The calculation in r²SCAN gave no ordering temperature. The response couldn't be completed, as happens where a moment dies on the finer mesh or the state is unstable, so there are no values.", "The remaining notes are on the crystal's structure and ground state.", "DFT often gives a metal weak moments that the real one lacks, so this one's may not be real."]}, "run_times": {"this_calculation": ["r²SCAN single point (8 atoms, 72 k-points, spin-polarised, light settings): 12 s on 4 vCPUs (AMD EPYC).", "r²SCAN single point with exchange couplings, stopped by an error (8 atoms, 432 k-points, spin-polarised): 40 s on 16 vCPUs (AMD EPYC).", "Together these used 11 vCPU-minutes."]}}